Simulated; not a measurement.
{"fragment": "CH2C(O)CHCCH", "formula": "C5H4O", "face": "Mo(110)", "about": "Part of a network of reactions for the thermal atomic layer deposition of Mo on itself. The slab was cut from the crystal at rev-vdW-DF2's lattice (a = 3.149 Å), and is 6.7 Å thick, with its lowest 50% of atoms held. In rev-vdW-DF2's tests of this slab with Cl, CO and an adatom, a finer k-mesh than the energies' moved an energy of adsorption by up to 0.03 eV (1.5%), a wider cell (where the site was the same) by 0.02 eV (0.8%), and more held layers by 0.02 eV (0.9%), where the percentages are of those energies' mean size. ", "method": "Plane-wave PAW DFT. rev-vdW-DF2 made the structures and vibrations, from starts that learned potentials proposed, and r²SCAN+rVV10, optB88-vdW and RPBE are single points on those structures. optB88-vdW is close kin to rev-vdW-DF2, so their agreement shows little, and RPBE has no dispersion, so it binds large fragments too weakly. A star marks what is adsorbed. Each fragment is alone in its cell on a clean face, where a film that grows is crowded and rough. Energies are electronic, with no zero-point energy unless they say so. The slab is Mo64, with its lowest 32 atoms held, in a cell of 1.12 nm² by 22.5 Å, with a dipole correction. Its k-mesh is 2×2 shifted for structures and 3×3 for energies, which are extrapolated from a Gaussian smearing of 0.2 eV. Each energy had a search for lower electronic states. rev-vdW-DF2's also tested for a magnet, and the other methods have spin only where it found one. Free molecules and solids were relaxed in rev-vdW-DF2 too, in cells and meshes of their own, and each method has one cutoff for them and the slab. Atoms count as bonded within 1.22 times the sum of their covalent radii plus 0.1 Å, and hollows of different stacking aren't told apart. Wavenumbers are with the slab held still, so by the reduced mass the stretch of a bond to one of its atoms is too low, by up to about half where that atom is much the lighter.", "search": "The learned potential PET-MAD relaxed 112 starts, which were made by docking it at random sites. It then tried 96 changes to the lowest. Another learned potential relaxed 144 more starts. DFT relaxed 5 of the proposed structures.", "known_errors": ["Against 9 binding energies of H, O and small molecules on Ru, Rh and Ir, derived from measurements, the mean absolute error was 0.33 eV (29% of the mean size) in rev-vdW-DF2, 0.49 (43%) in r²SCAN+rVV10, 0.33 (29%) in optB88-vdW and 0.29 (25%) in RPBE. In rev-vdW-DF2, all of them were too strong. RPBE's error is mostly that of NH₃ and two alkanes, which it binds too weakly or not at all. In rev-vdW-DF2, 7 differences between them of over 0.2 eV (0.61 on average) were 25% off, and 100% had the right sign. So rev-vdW-DF2 missed our pass mark (0.2 eV and 25%, with differences under 50% off and 85% right in sign). Trends between faces are barely tested. No measured case had a halogen, a precursor or a large ligand, or was on Mo or a compound.", "A random 75 early fragments were searched again, about three times as hard and from another seed. In rev-vdW-DF2 that found a state over 0.1 eV lower (3% of a mean formation energy) in 6 of them, by at most 0.8 eV. The larger ones among them had had about 50 to 65 starts on PET-MAD, where later ones have 112."], "formation_energy_eV": {"reaction": "5 CH4(g) + H2O(g) → CH2C(O)CHCCH* + 9 H2(g)", "rev-vdW-DF2": 2.88, "r²SCAN+rVV10": 3.35, "optB88-vdW": 2.92, "RPBE": 5.06, "range": "2.18 eV, 61% of their mean size (0.47 eV without RPBE)", "signs": "agree"}, "in_rev-vdW-DF2": {"bonded": "C to 3 Mo (×2); C to 1 Mo (×3); O to 2 Mo", "bonds_to_the_slab_Å": {"C1–Mo(s)": [2.14, 2.33, 2.34], "C3–Mo(s)": [2.16, 2.21, 2.29], "C4–Mo(s)": [2.26], "C6–Mo(s)": [2.63], "C7–Mo(s)": [2.31], "O10–Mo(s)": [2.1, 2.29]}, "own_bonds_Å": {"C1–C3": 1.42, "C3–C4": 1.45, "C4–C6": 1.42, "C6–C7": 1.44, "C6–O10": 1.38}, "bader_charge_e": -1.99, "bader_charges_e": {"C1": -0.56, "C3": -0.58, "C4": -0.13, "C6": 0.44, "C7": -0.24, "O10": -1.1}, "work_function_eV": {"clean": 4.84, "with_it": 4.42}, "d_band_centre_of_the_bonded_atoms_when_clean_eV": -0.21, "largest_move_of_a_slab_atom_Å": 0.22, "wavenumbers_cm-1": "145 195 247 305 314 353 375 418 426 485 546 567 623 646 689 770 841 859 908 976 1030 1156 1221 1325 1368 1426 2948 2992 3076 3078", "poses_and_their_eV_above_it_on_the_structures_mesh": [["C to 3 Mo (×2); C to 1 Mo (×3); O to 2 Mo", 0.0], ["C to 3 Mo (×2); C to 1 Mo (×3); O to 2 Mo", 0.09], ["C to 3 Mo (×2); C to 1 Mo (×2); C to 2 Mo; O to 2 Mo", 0.1], ["C to 3 Mo (×2); C to 2 Mo (×2); C to 1 Mo; O to 2 Mo", 0.2], ["C to 3 Mo (×2); C to 1 Mo (×2); C to 2 Mo; O to 2 Mo", 0.26]], "structure_Å": "C1 0.00 0.00 1.59; H2 -0.33 0.26 2.61; C3 1.12 -0.87 1.46; C4 2.23 -1.39 2.23; H5 2.18 -2.29 2.85; C6 3.42 -0.61 2.16; C7 4.76 -1.08 2.42; H8 4.81 -2.04 2.95; H9 5.45 -0.34 2.80; O10 3.24 0.69 1.78; Mo(s) -1.19 0.93 0.07; Mo(s) -0.34 -1.70 0.03; Mo(s) 1.61 0.97 0.19; Mo(s) 2.44 -1.77 0.01; Mo(s) 5.19 -1.64 0.21; Mo(s) 4.34 0.92 0.01"}, "run_times": ["a search for a fragment's poses with the learned potential PET-MAD (74 atoms): 449 s on 16 vCPUs (AMD EPYC).", "relaxations with a learned potential, and not DFT (74 atoms): 20 s on one shared H100.", "rev-vdW-DF2 relaxation of a slab, 6 runs (64 to 74 atoms): 29 to 152 s each on 16 vCPUs (AMD EPYC).", "rev-vdW-DF2 single point on a slab, with a search for lower electronic states, 3 runs (64 to 74 atoms): 19 to 250 s each on 16 vCPUs (AMD EPYC).", "r²SCAN+rVV10 single point on a slab, with a search for lower electronic states, 2 runs (64 to 74 atoms): 123 to 422 s each on 16 vCPUs (AMD EPYC, Intel Xeon).", "optB88-vdW single point on a slab, with a search for lower electronic states, 2 runs (64 to 74 atoms): 37 to 90 s each on 16 vCPUs (AMD EPYC).", "RPBE single point on a slab, with a search for lower electronic states, 2 runs (64 to 74 atoms): 32 to 64 s each on 16 vCPUs (AMD EPYC).", "rev-vdW-DF2 force constants of an adsorbate by finite differences in the DFT code, 2 runs (74 atoms): 376 to 468 s each on 16 vCPUs (AMD EPYC)."]}